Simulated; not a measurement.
{"formula": "NaAg2NpCl8", "space_group": "P-1", "property": "magnetic ground state among collinear orders", "method": {"name": "r²SCAN+rVV10", "program": "dft", "known_error": "On compounds of Ce, Yb and the actinides in our tests, it told rightly whether a magnet has a net moment or is an antiferromagnet in 29 of 41, and gave moments to 30 of 43 that have no magnetic order."}, "notes": ["The moments are spins alone, and a site's is that within a sphere whose radius is about 0.4 of its atom's shortest bond.", "A label such as Cl2 counts that element's sites, in the structure's order.", "The values with spin–orbit coupling rest on a further run, with no atom moved and the spins started along c. All the others leave it out. A small change in an actinide's spin doesn't show that the coupling matters little.", "The polarisation is averaged over about 0.1 eV.", "A partly filled 5f shell has several states in r²SCAN, and a calculation can end in one that is up to 0.1 eV per atom above the lowest, with another gap and another ranking of the magnetic orders.", "The moments on neptunium are the spins alone, without the orbital moment, which opposes the spin and is usually as large or larger. The real moments on neptunium, and their order, may be quite different, or they may vanish.", "Without a U, r²SCAN+rVV10 can turn an insulating oxide or halide with moments into a metal.", "r²SCAN+rVV10 can give a metal moments that are too large, or that the real one lacks, and can choose the wrong order."], "caution": "Some of these results are doubtful; see the notes after them.", "structure": {"cell": {"a": 6.334, "b": 6.384, "c": 8.395, "alpha": 109.59, "beta": 89.25, "gamma": 103.96}, "sites": [["Na", "1a", 0, 0, 0], ["Ag", "2i", 0.5275, 0.7077, 0.1856], ["Np", "1b", 0, 0, 0.5], ["Cl", "2i", 0.0821, 0.7265, 0.2061], ["Cl", "2i", 0.1321, 0.7903, 0.6776], ["Cl", "2i", 0.3957, 0.2467, 0.5176], ["Cl", "2i", 0.4274, 0.2627, 0.092]], "relaxed_in": "r²SCAN+rVV10", "starting_structure": "a calculated one from the Alexandria database"}, "values": {"magnetic_order": "ferromagnetic", "kind_of_order_is_decided_in_this_method": false, "net_moment_μB_per_formula_unit": 2.0, "magnetisation_T": 0.075, "site_moments_μB": {"Ag": -0.19, "Np": 2.76, "Cl2": -0.05, "Cl3": -0.06, "Cl4": -0.14}, "spin_polarisation_at_fermi_level_percent": 100, "whole_band_gap_of_the_insulating_spin_eV": 2.13, "with_spin_orbit": {"sizes_of_spin_moments_μB": {"Ag": 0.18, "Np": 2.6}, "net_spin_moment_μB_per_formula_unit": 1.89}, "without_it_on_the_same_k_points": {"sizes_of_spin_moments_μB": {"Ag": 0.19, "Np": 2.76}, "net_spin_moment_μB_per_formula_unit": 2.0}, "list_of_orders": [{"order": "spins opposed in all of the Np–Np pairs at 6.33 Å, none at 6.38 Å and all at 8.39 Å", "energy_meV_per_magnetic_atom": -0.2}, {"order": "parallel spins", "energy_meV_per_magnetic_atom": 0}, {"order": "spins opposed in none of the Np–Np pairs at 6.33 Å, all at 6.38 Å and all at 8.39 Å", "energy_meV_per_magnetic_atom": 0.5}, {"order": "spins opposed in all of the Np–Np pairs at 6.33 Å, all at 6.38 Å and none at 8.39 Å", "energy_meV_per_magnetic_atom": 9.9}]}, "ground_state": {"method": "r²SCAN+rVV10", "program": "dft", "energy_above_hull_meV_per_atom": 59}, "notes_on_the_results": {"notes": ["By their coarse meshes of k-points, the list's energies can be several meV off.", "The crystal's relaxation moved far from the starting structure.", "The magnetic order is undecided, since the lowest states are too close to rank with confidence. One of them has opposed spins and no net moment, and the values are for another.", "This is the lowest state found from 25 collinear starts. The list's distances and energies, per Np, are from rougher runs with fewer k-points, on the structure relaxed from parallel spins. With the full k-points, and relaxed only where that promised a gain, the best other state lies 0.4 meV per Np higher. The list leaves out further states, from +26 up.", "The ground state's Fermi level lies about 0.3 eV below a gap of about 1.2 eV, with 1 hole between them for every 12 atoms. It is a half-metal, with its gap in the minority spin. r²SCAN puts the filled 5f levels of neptunium too high and the empty ones too low, which can close a gap, and then makes its magnetic order and spin polarisation unreliable."]}}